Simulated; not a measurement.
{"formula": "NiPt3B", "space_group": "R-3m", "property": "Bader charges", "method": {"name": "r²SCAN, with Bader's analysis of the density", "program": "our DFT code", "known_error": "In our tests on over 100 crystals, our DFT code's and VASP's mean charges of an element differed by 0.01 e in the median, and by about 0.3 e at most, in perchlorates, where our DFT code's match a calculation with all the electrons."}, "notes": ["A Bader charge is not an oxidation state: in a salt it's usually smaller, and in an alloy it also counts how the atoms share the space.", "Our own script averages the atoms' charges, and gives any maximum of the density on a bond between two like atoms of a non-metal or metalloid to those atoms.", "Electrons between the atoms, as in an electride, count as an atom's unless the density has a maximum there.", "The values leave out spin–orbit coupling.", "The remaining notes are on the crystal's structure and ground state.", "r²SCAN can give a metal moments that are too large, or that the real one lacks, and can choose the wrong order."], "values": {"mean_charges_e": {"Ni": 0.5, "Pt": -0.34, "B": 0.53}, "mean_basin_volumes_Å3": {"Ni": 12.3, "Pt": 16.9, "B": 5.6}}, "structure": {"cell": {"a": 5.508, "c": 15.637}, "sites": [["Ni", "6c", 0, 0, 0.0878], ["Pt", "18h", 0.1665, 0.8335, 0.2416], ["B", "6c", 0, 0, 0.3335]], "relaxed_in": "r²SCAN", "starting_structure": "a calculated one from the Alexandria database"}, "ground_state": {"method": "r²SCAN", "program": "our DFT code", "energy_above_hull_meV_per_atom": 72, "magnetic_order": "antiferromagnetic"}, "run_times": {"this_property": ["Our DFT code, r²SCAN single point with Bader charges (20 atoms, 336 k-points, spin-polarised): 3.4 min on 16 vCPUs (Intel Xeon)."]}}